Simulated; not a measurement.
{"formula": "Zr2Ni2Sn", "space_group": "Cmmm", "property": "optical response and colour of a metal", "method": {"name": "r²SCAN", "program": "dft", "known_error": "In our tests on 21 metals, its reflectance near 633 nm missed the measured one by 4 percentage points in the median, but by 19 to 28 in copper, TiN and AuAl₂, and in an earlier test by 38 in VN."}, "notes": ["The spectrum is that of independent particles, without local fields or spin–orbit coupling. The free electrons' damping isn't calculated, but taken as 0.1 eV. The transitions between bands are smeared by 0.1 eV, and their lifetimes, which would smooth peaks and dips, are left out.", "A reflectance is a flat surface's at normal incidence, and the colour is that of its mirror reflection in daylight. They and ε are means over polarisations. The film is free-standing and has that mean ε, and the sunlight is AM1.5G. The sphere is far smaller than the wavelength, and a value for a range is a mean over photon energy. The dip is the lowest clear local minimum from 390 to 750 nm, and its place is only rough.", "The lowest plasmon is taken as the first energy at which ε₁ rises through zero with an ε₂ under 2, or under 5 if that zero is sharp. The strongest peak of energy loss can lie far higher. Over 8 eV ε₁ often grazes zero, so the plasmon can be many eV wide, and another zero could have counted. Its energy hasn't been tested against measurement."], "values": {"unscreened_plasma_energy_of_free_electrons_eV": 4.3, "least_unscreened_plasma_energy_over_polarisations_eV": 2.69, "polarisation_of_plasmon_and_onset": "along c", "lowest_plasmon_eV": 16.05, "interband_onset_eV": null, "reflectance_percent": {"450 nm": 51, "550 nm": 52, "633 nm": 50, "650 nm": 49}, "permittivity_at_633_nm": {"ε1": 8.5, "ε2": 20}, "dip_in_reflectance": {"wavelength_nm": 700, "reflectance_percent": 48}, "interband_ε2": {"0.5 eV": 44, "0.75 eV": 37, "1 eV": 32, "1.25 eV": 20, "1.5 eV": 16, "2 eV": 21, "3 eV": 18, "5 eV": 10}, "colour_CIELAB": {"L*": 77, "a*": -1, "b*": 1, "C*": 1}, "sunlight_absorbed_by_an_opaque_piece_percent": 44, "daylight_through_a_10_nm_film_percent": 21, "width_of_hyperbolic_range_eV": 0.0, "absorption_of_a_small_sphere_in_water_um2_per_um3": {"400 to 700 nm": 12, "700 to 1350 nm": 5.7}, "mean_interband_ε2_from_800_to_2500_nm": 29}, "structure": {"cell": {"a": 4.019, "b": 13.147, "c": 3.32}, "sites": [["Zr", "4i", 0, 0.1418, 0], ["Ni", "4j", 0, 0.3034, 0.5], ["Sn", "2c", 0.5, 0, 0.5]], "relaxed_in": "r²SCAN", "starting_structure": "a calculated one from the Alexandria database"}, "ground_state": {"method": "r²SCAN", "program": "dft", "energy_above_hull_meV_per_atom": 70, "magnetic_order": "none"}, "notes_on_the_results": {"notes": ["The free electrons' plasma energy is 4.30 eV (3.9 along a, 2.7 along b and 5.7 along c). The plasmon is given for light polarised along c, where the crystal conducts best. That polarisation's ε₁ first rises through zero at 1.75 eV, but with an ε₂ of 14 that is too damped to count as a plasmon. The lowest zero that is sharp, or has little loss, is the plasmon at 16.05 eV.", "Up to 8 eV, the mean ε₂ of the transitions between bands has a local peak of 22 at 2.1 eV. For light polarised along c, the ε₂ of the transitions between bands is already over 1 at 0.3 eV, the lowest energy that is looked at, so no onset is given. A clear window, in which it stays under 1 just above the plasmon, is looked for only where the plasmon lies under 5 eV.", "The absorption of a small sphere of it in water has no strong, clear peak between 0.5 and 5 eV, but rises to 48 μm² per μm³ by 5 eV. The sphere's plasmon needs ε₁ near −3.5 and a small ε₂.", "From 0.55 eV to 1.75 eV, ε₁ is negative for one polarisation and positive for another, and that is the widest of several such stretches. But to count as hyperbolic it has to be larger in size than ε₂ in both, and no such range is 0.05 eV wide. Within that stretch it comes nearest at 1.28 eV, where ε is −7.6 + 20i along a, 16 + 19i along b and −23 + 23i along c.", "The remaining notes are on the crystal's structure and ground state.", "Another structure of this formula, one from the Materials Project in space group P4_2/mnm, lies 33 meV per atom below the crystal."]}, "run_times": {"this_property": ["r²SCAN single point with independent-particle optics (5 atoms, 672 k-points, 336-point k-mesh for the optics, 86 bands, k·p interpolation between the k-points): 2.4 min on 4 vCPUs (Intel Xeon)."]}}